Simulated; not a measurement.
{"formula": "Ho3Pd4Ge4", "space_group": "Immm", "property": "orbital make-up of the electronic states", "method": {"name": "r²SCAN, with Löwdin's projections of the states", "program": "our DFT code", "known_error": "In our tests on 61 crystals, our DFT code and VASP agreed within 0.05 eV on a centre and 1 point on a share nine times in ten, but another choice of orbitals often changes a share by 10 to 60% of itself, and typically moves a centre by 0.1 eV, or by 0.3 for an early metal's d and 0.7 for a metal's p."}, "notes": ["Our DFT code projects the states on free atoms' orbitals, made orthogonal by Löwdin's method, and our own script averages over energy, so counts and shares are approximate.", "A shell's centre is the mean energy of the middle 80% of its filled states, over all its element's atoms, and its marks are the means around their 10% and 90% points. Its count includes its share of the bonds, so a formally empty shell has one too.", "Energies are from the Fermi level, and states are counted down to −12 eV, or −17 for Ho 5d, Ge 4s and Ge 4p. A shell may have gaps between its marks, so its centre is a mean and needn't be a level. Weight in a distant band can pull a mark far out, and the centre too.", "Densities of states are of both spins, and are converged to about 5%, except beside narrow peaks and in dips. Those at the Fermi level are averaged over about 0.1 eV, so beside a steep edge they take in its tail.", "The rest of the states lies in shells that aren't named, such as most elements' outer s, or in no orbital, as between the atoms. Most metals' empty p shells aren't projected on, so their neighbours' counts and shares take in part of that weight.", "The d shell of Ho is wide enough to take in part of the neighbours' states, so its weight in the filled states and at the Fermi level can be too high.", "The remaining notes are on the crystal's structure and ground state.", "Ho is calculated as trivalent, with its 4f electrons held in the core, so their moment and levels are left out. Its PAW file is pslibrary's, regenerated with an added f projector that was set by agreement with VASP."], "values": {"filled_shells": {"Ho 5d": {"electrons_per_atom": 2.1, "centre_eV": -2.74, "lower_mark_eV": -7.9, "upper_mark_eV": -0.4}, "Pd 4d": {"electrons_per_atom": 9.2, "centre_eV": -3.59, "lower_mark_eV": -5.1, "upper_mark_eV": -2.0}, "Ge 4s": {"electrons_per_atom": 1.3, "centre_eV": -9.05, "lower_mark_eV": -10.3, "upper_mark_eV": -4.0}, "Ge 4p": {"electrons_per_atom": 3.0, "centre_eV": -3.07, "lower_mark_eV": -5.5, "upper_mark_eV": -0.6}}, "states_at_the_fermi_level_per_eV_per_atom": 0.57, "mean_states_per_eV_per_atom_in_ranges_from_the_fermi_level": {"−1.5 to 0 eV": 0.51, "−0.3 to 0 eV": 0.44, "0 to 0.3 eV": 0.51, "0 to 1.5 eV": 0.32}, "shares_at_the_fermi_level_percent": {"Ge 4p": 35, "Ho 5d": 31, "Pd 4d": 26, "Ge 4s": 1, "the rest": 6}, "states_at_the_fermi_level_per_eV_per_atom_of_its_element": {"Ho 5d": 0.65, "Pd 4d": 0.42, "Ge 4s": 0.023, "Ge 4p": 0.55}}, "structure": {"cell": {"a": 4.142, "b": 7.043, "c": 13.866}, "sites": [["Ho", "2a", 0, 0, 0], ["Ho", "4j", 0.5, 0, 0.3736], ["Pd", "8l", 0, 0.2987, 0.3242], ["Ge", "4h", 0, 0.1876, 0.5], ["Ge", "4i", 0, 0, 0.2177]], "relaxed_in": "r²SCAN", "starting_structure": "a measured one from the Crystallography Open Database"}, "ground_state": {"method": "r²SCAN", "program": "our DFT code", "energy_above_hull_meV_per_atom": 0, "magnetic_order_without_4f_moments": "none"}, "notes_on_the_results": {"notes": ["Within 1.5 eV of the Fermi level the density of states, per eV and atom and averaged over about 0.1 eV, is highest (0.67) at −1.25 eV. Within 1.5 eV of the Fermi level it is lowest (0.18) at +1.40 eV."]}, "run_times": {"this_property": ["Our DFT code, r²SCAN single point with density of states (11 atoms, 9×9×9 k-mesh, 17×17×17 k-mesh for the density of states): 2.6 min on 16 vCPUs (Intel Xeon)."]}}